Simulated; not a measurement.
{"material": "amorphous Ge₀.₆Mg₀.₄O₁.₆ on 4H-SiC", "family": "amorphous insulators on GaN and silicon carbide", "design": {"channel": "4H-SiC", "host": "Ge", "guest": "Mg", "share": 0.4, "nitrogen": 0}, "what": "one cell of amorphous Ge₀.₆Mg₀.₄O₁.₆", "formula": "Mg18Ge27O72", "method": "Quenched from the melt with the learned potential PET-MAD, which also gave the vibrations, and relaxed with its cell in r²SCAN (our DFT code). The gap with vibrations is from one snapshot, so its difference from the gap at rest is noisy. A gap is at Γ. It passes over one filled level for every 20 anions, and up to as many empty ones that are spread over fewer than ten atoms. The optical permittivity is from r²SCAN in VASP.", "check_against_measurements": {"summary": "Barriers for holes were compared with 18 photoemission values from three groups, mostly of simple oxides on GaN. A change of insulator within one group's values was 0.63 eV off, against 1.03 eV for predicting no change, but among the metal oxides alone it was hardly better than predicting no change. Barriers for electrons failed the same check (1.6 eV off, no better than no change), and oxynitrides, the interface's own dipole and the other properties are unchecked.", "properties": {"barrier for holes": {"bar": "missed, with an error in a change of 0.63 eV, where 0.5 was allowed and predicting no change gives 1.03", "least_change_taken_as_resolved": "0.65 eV"}}, "failed": {"barrier for electrons": "an error in a change of 1.63 eV, against a bar of 0.50 and 1.60 for predicting no change"}}, "known_limit": "Against 12 measured cases on GaN and SiC, ten of this method's conduction edges were within about 0.8 eV, as often high as low. MgO's was about 3 eV too low, and that of an oxide of Al and Ti 1.5 eV too high. So a change in the barrier for electrons between insulators was no better than predicting none.", "caveats": ["By our own rule, a cell is partly crystallised if its cations' strongest Bragg peak is over half a perfect crystal's. Glassy ones have 0.15 to 0.4 of it, and some lie between.", "The hybrid's gaps of these glasses can miss those of real films by about 2 eV either way. Silica's is 9.9 eV against a measured 8.9 (Afanas'ev and Stesmans, 2000), and MgO's barriers on GaN are 2.3 eV for holes and 0.1 for electrons, against a measured 1.2 and 2.8 (Supardan and colleagues, 2019)."], "quench_ps": 14.7, "partly_crystallised": false, "density_g_cm3": 3.603, "optical_permittivity_zz": 2.713, "gap_ev": {"r2scan": 3.307, "hse06": 4.472, "dielectric_dependent_pbe0": 6.437, "dielectric_dependent_pbe0_with_vibrations": 6.113}, "cations": {"Ge": {"anions_around": 4.111, "median_bond_angstrom": 1.756}, "Mg": {"anions_around": 4.556, "median_bond_angstrom": 2.006}}, "largest_force_left_ev_angstrom": 0.043, "structure_from_learned_potential": {"lattice_angstrom": [[11.772, 0.0, 0.0], [0.0, 11.772, 0.0], [0.0, 0.0, 11.772]], "sites_fractional": [["Ge", 0.3476, 0.1292, 0.8095], ["O", 0.4792, 0.2142, 0.8053], ["Ge", 0.3417, 0.2196, 0.1211], ["O", 0.6605, 0.1657, 0.2594], ["O", 0.6923, 0.3927, 0.3736], ["O", 0.5052, 0.0916, 0.483], ["O", 0.7246, 0.6671, 0.3029], ["Ge", 0.8142, 0.9686, 0.1993], ["O", 0.5174, 0.7052, 0.1975], ["Ge", 0.8479, 0.5633, 0.5768], ["O", 0.5826, 0.3201, 0.0276], ["O", 0.3232, 0.8302, 0.0833], ["O", 0.2555, 0.3372, 0.1247], ["O", 0.5705, 0.9571, 0.6737], ["Mg", 0.4322, 0.8976, 0.729], ["O", 0.2948, 0.9814, 0.4455], ["O", 0.7646, 0.6645, 0.8705], ["O", 0.5773, 0.7155, 0.748], ["O", 0.2894, 0.2157, 0.4992], ["O", 0.3326, 0.7822, 0.3487], ["O", 0.3343, 0.8193, 0.6259], ["O", 0.8055, 0.438, 0.9419], ["O", 0.036, 0.8624, 0.7182], ["O", 0.2771, 0.3879, 0.6927], ["O", 0.4162, 0.5415, 0.7523], ["Ge", 0.3079, 0.8608, 0.9428], ["Mg", 0.495, 0.3853, 0.7237], ["O", 0.0357, 0.1781, 0.1141], ["Ge", 0.9675, 0.1049, 0.0082], ["Ge", 0.8063, 0.1963, 0.8273], ["Mg", 0.2925, 0.9565, 0.2629], ["O", 0.8429, 0.2387, 0.4633], ["Mg", 0.6892, 0.9983, 0.9924], ["O", 0.958, 0.8619, 0.4376], ["O", 0.7027, 0.5672, 0.5449], ["O", 0.5103, 0.6042, 0.9732], ["Ge", 0.5402, 0.2038, 0.9511], ["Mg", 0.2964, 0.5981, 0.3678], ["O", 0.0645, 0.2743, 0.6393], ["O", 0.8187, 0.6441, 0.0838], ["O", 0.3286, 0.5702, 0.5232], ["Ge", 0.887, 0.674, 0.9545], ["Ge", 0.5536, 0.0802, 0.198], ["O", 0.0996, 0.0075, 0.2879], ["Mg", 0.7402, 0.1288, 0.4013], ["O", 0.0806, 0.4761, 0.1354], ["O", 0.2543, 0.1102, 0.1794], ["O", 0.6924, 0.9026, 0.8668], ["Mg", 0.9223, 0.8297, 0.5984], ["O", 0.3801, 0.1944, 0.9803], ["Ge", 0.2327, 0.4843, 0.1151], ["O", 0.961, 0.641, 0.2808], ["O", 0.3185, 0.5585, 0.2088], ["Ge", 0.2939, 0.8324, 0.4846], ["Ge", 0.4799, 0.647, 0.8374], ["Ge", 0.5858, 0.9688, 0.5263], ["Mg", 0.9701, 0.4161, 0.9656], ["Ge", 0.2945, 0.5355, 0.6567], ["Ge", 0.9915, 0.9961, 0.3969], ["O", 0.3557, 0.0581, 0.6733], ["O", 0.5548, 0.0798, 0.0436], ["Mg", 0.1761, 0.7714, 0.6765], ["Ge", 0.8398, 0.699, 0.2182], ["Ge", 0.6067, 0.4721, 0.4789], ["O", 0.8688, 0.0486, 0.3123], ["O", 0.1756, 0.8205, 0.8828], ["O", 0.6701, 0.9532, 0.1748], ["O", 0.0202, 0.0895, 0.5052], ["O", 0.4564, 0.9821, 0.2463], ["O", 0.9142, 0.2216, 0.931], ["O", 0.7997, 0.3108, 0.7346], ["O", 0.2621, 0.5612, 0.9932], ["O", 0.1888, 0.6139, 0.725], ["O", 0.7256, 0.0229, 0.5248], ["O", 0.6196, 0.4532, 0.8144], ["O", 0.1588, 0.7753, 0.5067], ["O", 0.8589, 0.5295, 0.7205], ["Ge", 0.3625, 0.0968, 0.5252], ["O", 0.6828, 0.1469, 0.8925], ["Mg", 0.3933, 0.6634, 0.0912], ["Mg", 0.0393, 0.7, 0.4242], ["Mg", 0.1478, 0.5589, 0.8734], ["O", 0.5267, 0.5494, 0.3776], ["O", 0.9985, 0.5841, 0.9359], ["Mg", 0.1302, 0.2231, 0.4906], ["Mg", 0.6312, 0.4794, 0.9932], ["O", 0.8838, 0.8399, 0.2026], ["O", 0.9127, 0.4036, 0.2733], ["O", 0.0971, 0.3956, 0.857], ["O", 0.1285, 0.548, 0.37], ["O", 0.9339, 0.8164, 0.9444], ["O", 0.3933, 0.7736, 0.8527], ["O", 0.5389, 0.3847, 0.5689], ["O", 0.8466, 0.0334, 0.0637], ["O", 0.1025, 0.2556, 0.331], ["Ge", 0.8393, 0.37, 0.4001], ["Ge", 0.1181, 0.1512, 0.2352], ["O", 0.6237, 0.4846, 0.1634], ["O", 0.3583, 0.988, 0.8739], ["Mg", 0.4983, 0.83, 0.3014], ["O", 0.5518, 0.8519, 0.45], ["Ge", 0.0392, 0.8819, 0.8632], ["O", 0.9117, 0.457, 0.4942], ["Ge", 0.7656, 0.446, 0.799], ["Ge", 0.0277, 0.501, 0.2748], ["Mg", 0.6042, 0.3237, 0.2049], ["Ge", 0.7059, 0.7769, 0.7919], ["O", 0.0511, 0.0179, 0.9242], ["O", 0.4626, 0.2178, 0.2061], ["O", 0.8536, 0.0938, 0.7327], ["O", 0.7831, 0.8271, 0.6779], ["Ge", 0.1558, 0.315, 0.7479], ["Mg", 0.9211, 0.1881, 0.6054], ["O", 0.2149, 0.192, 0.8125], ["Mg", 0.7304, 0.9861, 0.7029], ["Ge", 0.5987, 0.5971, 0.2534], ["O", 0.9373, 0.6738, 0.5526]]}, "structure_after_r2scan": {"lattice_angstrom": [[12.026, -0.322, 0.04], [-0.322, 11.65, 0.049], [0.04, 0.049, 11.688]], "sites_fractional": [["Ge", 0.3479, 0.1366, 0.8156], ["O", 0.4831, 0.2195, 0.8057], ["Ge", 0.3423, 0.2256, 0.1195], ["O", 0.6579, 0.1705, 0.2577], ["O", 0.6927, 0.3922, 0.376], ["O", 0.4997, 0.1029, 0.4891], ["O", 0.7264, 0.6894, 0.2892], ["Ge", 0.8196, 0.9561, 0.1888], ["O", 0.5184, 0.7108, 0.1981], ["Ge", 0.8482, 0.5652, 0.581], ["O", 0.5883, 0.3223, 0.0335], ["O", 0.3248, 0.8369, 0.0921], ["O", 0.2581, 0.3395, 0.1197], ["O", 0.5636, 0.9607, 0.6799], ["Mg", 0.4203, 0.9099, 0.7357], ["O", 0.291, 0.9879, 0.4471], ["O", 0.7534, 0.6642, 0.904], ["O", 0.5839, 0.7121, 0.7602], ["O", 0.2917, 0.2253, 0.4994], ["O", 0.3319, 0.7911, 0.3338], ["O", 0.3274, 0.8276, 0.6304], ["O", 0.8036, 0.4347, 0.9406], ["O", 0.0499, 0.8532, 0.716], ["O", 0.2838, 0.388, 0.6903], ["O", 0.4152, 0.5472, 0.7562], ["Ge", 0.3067, 0.8621, 0.9493], ["Mg", 0.4883, 0.3909, 0.7261], ["O", 0.0461, 0.1753, 0.0984], ["Ge", 0.9704, 0.1027, 0.9947], ["Ge", 0.8014, 0.1939, 0.8184], ["Mg", 0.2986, 0.9407, 0.2419], ["O", 0.8338, 0.2258, 0.4632], ["Mg", 0.6838, 0.9983, 0.9983], ["O", 0.9654, 0.8566, 0.4438], ["O", 0.719, 0.5861, 0.5194], ["O", 0.5017, 0.6049, 0.9811], ["Ge", 0.5457, 0.2083, 0.9503], ["Mg", 0.2751, 0.6145, 0.3768], ["O", 0.0722, 0.2685, 0.6354], ["O", 0.8557, 0.6153, 0.0944], ["O", 0.3387, 0.5733, 0.5209], ["Ge", 0.8914, 0.6576, 0.9542], ["Ge", 0.5441, 0.0955, 0.1971], ["O", 0.091, 0.0028, 0.2765], ["Mg", 0.7404, 0.1114, 0.3891], ["O", 0.081, 0.4764, 0.1437], ["O", 0.2561, 0.1068, 0.1724], ["O", 0.6959, 0.9054, 0.8684], ["Mg", 0.927, 0.8247, 0.6069], ["O", 0.3854, 0.1983, 0.9802], ["Ge", 0.2289, 0.4862, 0.1231], ["O", 0.9566, 0.635, 0.2974], ["O", 0.3107, 0.563, 0.2198], ["Ge", 0.317, 0.8396, 0.4801], ["Ge", 0.4759, 0.6533, 0.8455], ["Ge", 0.5622, 0.9748, 0.5317], ["Mg", 0.9631, 0.4034, 0.9408], ["Ge", 0.3004, 0.5392, 0.6556], ["Ge", 0.9904, 0.9922, 0.3899], ["O", 0.3546, 0.0678, 0.677], ["O", 0.5515, 0.0811, 0.0444], ["Mg", 0.1749, 0.7618, 0.6568], ["Ge", 0.8521, 0.6947, 0.2174], ["Ge", 0.6154, 0.4816, 0.4769], ["O", 0.8672, 0.0354, 0.3088], ["O", 0.1731, 0.8161, 0.9038], ["O", 0.6786, 0.9438, 0.1692], ["O", 0.0183, 0.0905, 0.4963], ["O", 0.4601, 0.9852, 0.25], ["O", 0.9159, 0.2185, 0.9164], ["O", 0.7938, 0.3156, 0.7325], ["O", 0.2582, 0.5676, 0.0002], ["O", 0.1955, 0.6114, 0.7233], ["O", 0.7044, 0.9976, 0.506], ["O", 0.6109, 0.4492, 0.8238], ["O", 0.1826, 0.759, 0.4877], ["O", 0.8277, 0.5504, 0.7275], ["Ge", 0.3571, 0.1051, 0.5261], ["O", 0.6819, 0.1494, 0.8945], ["Mg", 0.3905, 0.666, 0.1], ["Mg", 0.0432, 0.7008, 0.4292], ["Mg", 0.1518, 0.5588, 0.875], ["O", 0.5372, 0.5547, 0.377], ["O", 0.9969, 0.5739, 0.9146], ["Mg", 0.1362, 0.2237, 0.4821], ["Mg", 0.6254, 0.4883, 0.9945], ["O", 0.8997, 0.8366, 0.1898], ["O", 0.9119, 0.3956, 0.2867], ["O", 0.1018, 0.3922, 0.8514], ["O", 0.1192, 0.5424, 0.3824], ["O", 0.9362, 0.8043, 0.9364], ["O", 0.3948, 0.7796, 0.8611], ["O", 0.5537, 0.398, 0.5784], ["O", 0.8506, 0.0312, 0.0551], ["O", 0.1115, 0.2513, 0.3201], ["Ge", 0.8321, 0.3635, 0.4107], ["Ge", 0.1213, 0.1463, 0.2235], ["O", 0.628, 0.4952, 0.163], ["O", 0.3536, 0.9923, 0.878], ["Mg", 0.4961, 0.8328, 0.302], ["O", 0.4899, 0.8588, 0.4668], ["Ge", 0.0466, 0.8736, 0.8621], ["O", 0.898, 0.441, 0.5199], ["Ge", 0.7522, 0.4425, 0.8024], ["Ge", 0.0244, 0.4981, 0.2809], ["Mg", 0.6121, 0.3329, 0.2103], ["Ge", 0.7118, 0.772, 0.8085], ["O", 0.0477, 0.0173, 0.9075], ["O", 0.4601, 0.226, 0.2075], ["O", 0.8413, 0.0952, 0.718], ["O", 0.7892, 0.8187, 0.6885], ["Ge", 0.1618, 0.3121, 0.745], ["Mg", 0.927, 0.1862, 0.5967], ["O", 0.2184, 0.1944, 0.8179], ["Mg", 0.7246, 0.9731, 0.6943], ["Ge", 0.6026, 0.6083, 0.2505], ["O", 0.9534, 0.6682, 0.5661]]}, "run_times": ["r²SCAN and HSE06 on the channel's crystal in our DFT code (8 atoms): 8 s on 16 vCPUs (Intel Xeon).", "melt, quench and vibrations of the glass with PET-MAD, 6 runs (117 atoms): 1,031 to 1,097 s each on 4 vCPUs (Intel Xeon).", "r²SCAN relaxation of the glass in our DFT code, 6 runs (117 atoms): 153 to 381 s each on 16 vCPUs (AMD EPYC, Intel Xeon).", "levels of the glass in our DFT code, once with HSE06 and twice with dielectric-dependent PBE0, 6 runs (117 atoms): 289 to 491 s each on 16 vCPUs (AMD EPYC).", "melt and quench of the insulator on the channel with PET-MAD, 10 runs (292 atoms): 1,388 to 2,058 s each on 16 vCPUs (AMD EPYC).", "r²SCAN relaxation of the stack in our DFT code, 10 runs (388 atoms): 175 to 1,020 s each on 16 vCPUs (AMD EPYC, Intel Xeon)."]}